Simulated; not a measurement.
{"formula": "NiPt2Au", "space_group": "P4mm", "property": "Mössbauer parameters", "of": {"nucleus": "197Au"}, "method": {"name": "r²SCAN", "program": "dft", "known_error": "Those of linear gold(I) were 11 to 38% too small, and those of square-planar gold(III) up to 1.9 mm/s off, most of all where the measured one is near zero. These runs use the DFT code's usual PAW data, as the ground state did."}, "notes": ["The hyperfine field rests on the calculated magnetic order, leaves out its orbital and dipolar parts, which can be as large, and isn't given as a value. It has hardly been tested at this nucleus, and may be several times off.", "Spin–orbit coupling is left out, which can move the gradients at and beside Pt and Au. In our tests it moved some heavy elements' by next to nothing, and Bi's in Bi₂Se₃ by over half.", "The gradients are those of the magnetic state, whose order, uneven filling of the orbitals or slight distortion can give a site a gradient or an asymmetry that the structure's symmetry forbids.", "The remaining notes are on the crystal's structure and ground state.", "r²SCAN can give a metal moments that are too large, or that the real one lacks, and can choose the wrong order."], "caution": "The crystal's structure or ground state is in some doubt; see the notes after the results.", "structure": {"cell": {"a": 2.782, "c": 7.604}, "sites": [["Ni", "1a", 0, 0, 0], ["Pt", "1a", 0, 0, 0.4815], ["Pt", "1b", 0.5, 0.5, 0.218], ["Au", "1b", 0.5, 0.5, 0.7598]], "relaxed_in": "r²SCAN", "starting_structure": "a calculated one from the Alexandria database"}, "values": {"sites": {"Au": {"isomer_shift_mm_per_s": null, "quadrupole_splitting_mm_per_s": 0.11, "Vzz_1e21_V_per_m2": 1.02, "asymmetry": 0, "Vzz_axis": "along c", "contact_hyperfine_field_T": null}}}, "ground_state": {"method": "r²SCAN", "program": "dft", "energy_above_hull_meV_per_atom": 83, "magnetic_order": "ferromagnetic", "kind_of_order_is_decided_in_this_method": false}, "notes_on_the_results": {"notes": ["The parameters are for atoms at rest. Velocities are for the γ ray of 77.3 keV. The splitting has the sign of eQVzz, for the ground level's tabulated quadrupole moment Q of +547 mb (Stone, IAEA, INDC(NDS)-0833, 2021).", "At Au the isomer shift comes out as +0.68 mm/s.", "At Au the calculation gives a contact hyperfine field of −66.5 T, counted as positive along the crystal's net spin moment.", "By Löwdin's projections in the DFT code, Au's d orbitals hold 9.70 electrons, and dxy + dx²−y² − (dxz + dyz)/2 − dz² is +0.01, with z along the axis of Vzz. These counts move charge from anions to cations, so they compare only between sites with like neighbours, and to about 0.03 electron. A positive imbalance makes Vzz more positive, but uneven p orbitals, which aren't counted, often outweigh it.", "The isomer shift is against a source in Pt, from the density at the nucleus by a straight line that is fitted to the measured shifts of 12 sites. It misses those by nearly a fifth of their range, so the shift isn't given as a value.", "The remaining notes are on the crystal's structure and ground state.", "The magnetic order is undecided, since the lowest states are too close to rank with confidence."]}, "run_times": {"this_property": ["r²SCAN single point with electric field gradients (4 atoms, 16,820 k-points, spin-polarised): 2.9 min on 16 vCPUs (Intel Xeon).", "r²SCAN single point with electric field gradients on a coarser k-mesh as a check (4 atoms, 6,776 k-points, spin-polarised): 81 s on 4 vCPUs (Intel Xeon).", "r²SCAN single point (4 atoms, 3,456 k-points, spin-polarised): 4.3 min on 4 vCPUs (Intel Xeon).", "Together these used 68 vCPU-minutes."]}}